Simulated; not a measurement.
{"formula": "Sc2WRu5Si2", "space_group": "P4/mbm", "property": "plasma frequency and Fermi velocity", "method": {"name": "r²SCAN", "program": "The DFT code and BoltzTraP2 26.3.1", "known_error": "In our tests on 28 metals, its plasma frequencies missed the measured ones by 13% in the median and were mostly too high, most of all in the magnets Fe and FeSn, at 1.7 and 2.6 times the measured."}, "notes": ["BoltzTraP2 interpolated the bands from 1215 irreducible k-points. The sums over the Fermi surface are at 300 K, without spin–orbit coupling. The plasma frequency is Drude's, unscreened. All electrons are taken to have one mean free path λ, which isn't calculated. Correlations that make electrons heavier are left out."], "caution": "Some of these results are doubtful; see the notes after them.", "structure": {"cell": {"a": 9.767, "c": 3.156}, "sites": [["Sc", "4g", 0.1723, 0.6723, 0], ["W", "2a", 0, 0, 0], ["Ru", "2c", 0, 0.5, 0.5], ["Ru", "8j", 0.0697, 0.2041, 0.5], ["Si", "4g", 0.3732, 0.8732, 0]], "relaxed_in": "r²SCAN", "starting_structure": "a calculated one from the Alexandria database"}, "values": {"plasma_frequency_eV": 0.9, "rms_fermi_velocity_1e5_m_per_s": 2.4, "resistivity_times_mean_free_path_1e-16_ohm_m2": 178, "lowest_plasma_frequency_eV": 0.84, "highest_plasma_frequency_eV": 0.93, "resistivity_times_mean_free_path_along_best_axis_1e-16_ohm_m2": 147, "resistivity_times_mean_free_path_along_worst_axis_1e-16_ohm_m2": 198}, "ground_state": {"method": "r²SCAN", "program": "dft", "energy_above_hull_meV_per_atom": 0, "magnetic_order": "none"}, "notes_on_the_results": {"notes": ["The plasma frequency is 0.93 eV in the ab plane and 0.84 along c, with a root mean square of 0.90. On their own k-mesh, these sums have 0.081 states per eV and atom at the Fermi level.", "The resistivity times λ is 198 × 10⁻¹⁶ Ω m² in the ab plane and 147 along c, with a harmonic mean of 178.", "In this method it has few carriers, whose number rests on a slight overlap of the bands, so these figures are only rough.", "The remaining notes are on the crystal's structure and ground state.", "The ground state's bands, in r²SCAN, touch or overlap only slightly, and that functional can close a real gap."]}, "run_times": {"this_property": ["r²SCAN single point with band energies, 10 runs (20 atoms, 144 k-points): from 13 s (bands at 42 k-points) to 97 s (bands at 495 k-points) on 16 vCPUs, summing to 6.2 min.", "BoltzTraP2, band interpolation and Boltzmann transport, 5 runs (20 atoms): from 2 s (11 bands, 42 irreducible k-points) to 12 s (11 bands, 1,215 irreducible k-points) on 4 vCPUs (Intel Xeon), summing to 25 s.", "Together these used 1.7 vCPU-hours."]}}